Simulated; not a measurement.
{"material": "amorphous Ta₆₄Si₃₆ oxide", "nominal_atomic_percent": {"O": 69.88, "Si": 10.84, "Ta": 19.28}, "how_its_cells_were_made": "The learned potential PET-MAD-S 1.6 cooled 6 melts of about 102 atoms (starting temperature 4300 to 4500 K) at 95 to 99 K/ps, with its pressure corrected to DFT's, to 45% of their starting temperature, and then to 300 K in a few ps. VASP, in r²SCAN+rVV10 without spin, then relaxed each glass's atoms and volume at 0 K. Springs kept the hot anions from pairing. So fast a quench leaves more disorder than a real glass has, and the composition may really crystallise or unmix.", "cell": "Number 5 of 6. One cell's values scatter about the glass's.", "atoms_in_the_cell": {"O": 72, "Si": 11, "Ta": 20}, "structure": {"method": "A learned potential's quench, last relaxed in r²SCAN+rVV10 by our DFT code.", "cubic_cell_side_angstrom": 11.602, "positions_angstrom": {"O": [[11.56, 5.8, 10.26], [11.15, 2.63, 6.09], [0.71, 0.05, 4.5], [11.29, 8.85, 2.75], [10.94, 8.26, 11.4], [1.33, 3.96, 4.65], [2.82, 5.03, 6.54], [1.21, 1.46, 0.86], [1.29, 9.42, 9.82], [6.75, 10.23, 11.14], [6.62, 8.25, 3.57], [2.48, 1.86, 3.32], [3.87, 10.61, 0.33], [8.83, 3.59, 3.04], [7.35, 9.59, 8.34], [0.36, 7.55, 8.31], [10.39, 5.22, 4.85], [8.71, 8.52, 1.94], [5.83, 10.4, 4.93], [4.58, 0.97, 2.01], [9.37, 8.5, 6.66], [3.41, 7.58, 2.34], [3.87, 4.2, 4.1], [3.52, 1.25, 10.76], [1.95, 7.56, 0.16], [6.14, 3.16, 2.44], [0.14, 3.33, 8.61], [2.01, 9.02, 4.08], [8.34, 0.82, 10.35], [5.11, 6.41, 7.68], [9.28, 2.46, 8.07], [2.56, 7.95, 6.92], [7.67, 1.15, 3.65], [0.21, 7.67, 5.73], [7.66, 4.77, 7.32], [10.57, 2.68, 10.91], [2.31, 3.84, 10.38], [7.84, 3.18, 0.21], [11.2, 2.33, 3.6], [11.26, 0.78, 7.89], [8.74, 11.41, 6.35], [0.97, 4.26, 0.72], [9.61, 1.59, 1.51], [9.03, 7.47, 4.31], [7.79, 6.85, 8.87], [0.71, 9.91, 7.14], [7.02, 2.75, 9.03], [4.31, 8.14, 4.75], [11.46, 0.05, 10.53], [9.01, 4.62, 9.63], [5.14, 8.41, 9.27], [9.84, 6.01, 7.4], [9.22, 10.66, 0.33], [11.29, 10.98, 1.68], [4.37, 1.41, 8.17], [3.39, 3.0, 1.21], [2.23, 10.97, 2.11], [2.66, 1.99, 6.03], [2.14, 0.24, 8.79], [4.9, 1.61, 4.5], [6.44, 8.22, 6.21], [2.52, 6.55, 9.39], [8.36, 10.1, 4.09], [8.53, 2.83, 5.6], [5.51, 3.49, 6.65], [7.17, 0.67, 1.1], [4.59, 7.94, 0.1], [2.37, 6.39, 4.38], [6.51, 1.15, 6.45], [10.23, 10.07, 8.92], [4.47, 10.77, 9.42], [3.46, 5.51, 0.66]], "Si": [[5.76, 8.77, 4.84], [2.61, 4.88, 4.89], [3.01, 7.77, 3.87], [0.95, 8.34, 7.04], [8.63, 5.54, 8.37], [3.38, 7.12, 0.79], [10.89, 2.33, 7.66], [7.84, 11.4, 11.53], [2.58, 4.16, 0.4], [3.63, 0.54, 9.31], [8.2, 8.59, 3.48]], "Ta": [[0.38, 4.03, 10.42], [11.09, 0.98, 0.49], [3.11, 0.72, 0.96], [1.25, 2.0, 4.64], [0.49, 10.94, 8.83], [6.4, 7.85, 8.08], [10.13, 6.89, 5.74], [5.0, 9.63, 10.85], [3.27, 6.42, 7.73], [10.28, 9.28, 1.19], [7.85, 2.28, 1.97], [0.84, 7.62, 10.23], [8.99, 10.01, 7.61], [9.98, 3.42, 4.51], [0.94, 10.32, 3.22], [4.43, 2.68, 2.99], [8.55, 2.76, 10.15], [7.39, 2.9, 7.14], [7.38, 11.55, 4.98], [4.55, 1.95, 6.36]]}}, "density": {"method": "The volume that VASP's r²SCAN+rVV10 gave after the learned potential's quench.", "known_error": "It was 4% from the measured density (root mean square) in 45 oxide glasses and dense films.", "g_per_cm3": 5.4}, "thermal_conductivity": {"method": "Calculated by the harmonic theory of Allen and Feldman, in r²SCAN+rVV10 without spin, by our plane-wave PAW DFT code. That relaxed the cell's atoms again at its volume, to 0.003 eV/Å, and found its force constants by perturbation theory, at 500 eV and Γ. They were interpolated to 4×4×4 wavevectors, with the long-ranged forces of the Born charges. A mode's diffusivity sums its couplings to the others by the heat flux, and we gave that sum's delta function a Gaussian's standard deviation of 1.2 meV, which is four spacings of the lower half of the modes. The modes have Bose–Einstein statistics, and the structure is frozen at every temperature. Anharmonicity, the long free paths of sound waves, any electrons' heat and a film's interfaces are left out.", "known_error": "It usually reads low, and it failed its check on films. For about 55 bulk oxide glasses at room temperature, it gave a median 0.8 of the measured value, and 0.65 to 1.1 for eight in ten. About a quarter of those were measured as diffusivities, which we multiplied by our own heat capacities. For 19 oxide and nitride films the median was 0.8 too, but that range was 0.5 to 1.6, and it predicted the changes between one laboratory's films no better than assuming none. In–Zn and In–Ga–Zn oxides read 0.45 to 0.75, and no oxide of Hf or Zr could be checked. Other temperatures are nearly unchecked, and the cold values can be much lower still, as Si₃N₄'s was at 100 K.", "at_300_k_w_per_m_k": 0.56, "along_x_y_and_z_at_300_k_w_per_m_k": [0.554, 0.572, 0.554], "by_temperature_w_per_m_k": {"100 K": 0.312, "150 K": 0.405, "200 K": 0.471, "250 K": 0.52, "300 K": 0.56, "400 K": 0.616, "500 K": 0.651, "600 K": 0.674}}, "dielectric_response": {"method": "Perturbation theory in r²SCAN+rVV10 by our DFT code, on a shifted 2×2×2 mesh, with the ions' part from the harmonic modes at Γ. One soft mode can dominate that part in a cell.", "known_error": "These weren't themselves checked against measurements. In 356 oxide cells both constants were a median 2% above those of a method in VASP, whose static constant erred by about 25% against measured oxides. That one was 1.6 to 1.8 times too high for five of nine films with much La or Zr, and only 0.4 to 0.6 of the four highest measured constants, those of Nb₂O₅, SrTa₂O₆, LaLuO₃ and a bismuth borate.", "electronic_dielectric_constant": 3.29, "static_dielectric_constant": 11.1, "mean_born_charges_e": {"O": -2.17, "Si": 3.79, "Ta": 5.71}}, "run_times": ["r²SCAN+rVV10 relaxation, perturbation theory with a field and Allen–Feldman sums in our DFT code (103 atoms): 632 s on 16 vCPUs (AMD EPYC)."]}